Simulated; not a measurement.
{"formula": "Ca5Al2Sb6", "space_group": "Pbam", "property": "relaxed structure and formation energy", "method": {"name": "r²SCAN+rVV10", "program": "dft", "known_error": "On compounds with a large volume per atom in our tests, it missed measured formation enthalpies by 0.06 eV per atom and volumes by 1.7% on average. Its competing phases and elements may have used one too. Put on one zero, their energies agreed within 0.13 meV per atom in nine of ten, but about one magnetic run in fifty ended in another state."}, "notes": ["A learned potential took the relaxation's first steps, and DFT finished it. No distortion of lower symmetry was looked for, except any that an order of spins or orbitals brings, so the crystal may be unstable against one.", "The values with spin–orbit coupling rest on a further run, with no atom moved. All the others leave it out.", "The hull is built from a list of measured and predicted phases of these elements, in the same method. Most of those were relaxed by a learned potential and then loosely by DFT, which in a few left the potential's cell as it was.", "A label such as Ca1 counts that element's sites, in the structure's order.", "The formation energy is relative to fcc Ca, fcc Al and rhombohedral Sb.", "Our list of phases has no other structure of this formula, so none was compared."], "caution": "Some of these results are doubtful; see the notes after them.", "values": {"formation_energy_eV_per_atom": -0.947, "energy_above_hull_meV_per_atom": 0, "cohesive_energy_eV_per_atom": 3.66, "band_gap_eV": 0.37, "gap_is_direct": true, "least_direct_gap_eV": 0.37, "density_g_per_cm3": 4.35, "volume_Å3_per_atom": 28.91, "magnetic_order": "none", "formation_energy_with_spin_orbit_eV_per_atom": -0.947, "band_gap_with_spin_orbit_eV": 0.31, "least_direct_gap_with_spin_orbit_eV": 0.31, "dimensions_of_bonding": 3, "is_polar": false, "nearest_neighbours_Å": {"Al–Sb": 2.67, "Ca–Sb": 3.14}, "neighbours": {"Ca1": "6 Sb (2 at 3.17 and 4 at 3.20 Å) and 2 Ca at 3.64 Å", "Ca2": "6 Sb (1 at 3.14, 2 at 3.19 and 3 at 3.20 Å), 1 Ca at 3.64 Å and 2 Al at 3.67 Å", "Ca3": "7 Sb at 3.23 to 3.48 Å and 2 Al at 3.57 Å", "Al": "4 Sb (1 at 2.67, 2 at 2.71 and 1 at 2.80 Å) and 4 Ca (2 at 3.57 and 2 at 3.67 Å)", "Sb1": "2 Al at 2.71 Å (111° apart) and 4 Ca at 3.14 to 3.34 Å", "Sb2": "1 Al at 2.80 Å, 1 Sb at 2.86 Å and 6 Ca (2 at 3.20, 2 at 3.28 and 2 at 3.48 Å)", "Sb3": "1 Al at 2.67 Å and 6 Ca (2 at 3.19, 2 at 3.20 and 2 at 3.23 Å)"}, "lowest_mixture_of_other_formulas": [{"formula": "Ca3AlSb3", "space_group": "Pnma", "share_of_atoms": 0.897, "formation_energy_eV_per_atom": -1.02, "structure_is_from": "the Materials Project"}, {"formula": "AlSb", "space_group": "F-43m", "share_of_atoms": 0.051, "formation_energy_eV_per_atom": -0.238, "structure_is_from": "the Materials Project"}, {"formula": "Sb", "share_of_atoms": 0.051}], "energy_above_that_mixture_meV_per_atom": -20}, "measured": ["The measured thermal conductivity of the lattice is 1.5 W/(m K), at 305 K (quoted on the web site rsc.org).", "Measured: band gap 0.5 eV.", "Measured: density 4.31 g/cm³ (theoretical density from unit cell).", "Measured: optical gap 0.65 eV (Ca5Ga2As6 type, optical absorption)."], "structure": {"cell": {"a": 12.033, "b": 14.018, "c": 4.456}, "sites": [["Ca", "2a", 0, 0, 0], ["Ca", "4g", 0.0922, 0.2477, 0], ["Ca", "4g", 0.1742, 0.513, 0], ["Al", "4h", 0.169, 0.7117, 0.5], ["Sb", "4g", 0.1612, 0.8212, 0], ["Sb", "4h", 0.0241, 0.4002, 0.5], ["Sb", "4h", 0.1562, 0.0939, 0.5]], "relaxed_in": "r²SCAN+rVV10", "before_relaxation": {"source": "a calculated one from the Materials Project", "space_group": "Pbam", "cell": {"a": 12.116, "b": 14.109, "c": 4.483}, "sites": [["Ca", "2a", 0, 0, 0], ["Ca", "4g", 0.0927, 0.2478, 0], ["Ca", "4g", 0.1742, 0.5129, 0], ["Al", "4h", 0.1684, 0.7112, 0.5], ["Sb", "4g", 0.1605, 0.8205, 0], ["Sb", "4h", 0.0238, 0.4005, 0.5], ["Sb", "4h", 0.1572, 0.0941, 0.5]]}}, "notes_on_the_results": {"notes": ["With a gap as narrow as this crystal's, r²SCAN+rVV10 can put the wrong valley lowest, as it does in Ge.", "The relaxed crystal is itself among the listed phases, one from the Materials Project, and the Materials Project or the COD lists a sample in its space group.", "No moments survive from a start with parallel spins.", "The band gap is direct, at a point near k = (0, 0.46, 0). Here k is in the reciprocal axes of the conventional cell.", "Its band edges weren't searched for again with spin–orbit coupling, so its gap with that may be too wide. Spin–orbit coupling changes the gap little, and narrows the direct gaps little on average, so the bands are taken not to be inverted by it.", "In r²SCAN+rVV10, a gap as narrow as this crystal's is often half the real one, or less."]}, "run_times": {"relaxation_and_ground_state": ["The learned potential PET-MAD, first guess at the structure, which DFT may not use (26 atoms): 13 s on 4 vCPUs (AMD EPYC).", "r²SCAN+rVV10 single point, 4 runs (26 atoms): from 20 s (20 k-points) to 53 s (12 k-points, spin-polarised) on 4 vCPUs, summing to 2.3 min.", "r²SCAN+rVV10 single point (26 atoms, 20 k-points, spin-polarised, light settings): 9 s on 16 vCPUs (AMD EPYC).", "r²SCAN+rVV10 relaxation (26 atoms, 32 k-points, 6 steps): 22 s on 16 vCPUs (AMD EPYC).", "r²SCAN+rVV10 single point with band energies, 2 runs (26 atoms, 40 k-points): 35 s (bands at 14 k-points) and 2.9 min (bands at 71 k-points) on 4 vCPUs.", "r²SCAN+rVV10 single point with band energies (26 atoms, 40 k-points, bands at 13 k-points): 16 s on 16 vCPUs (AMD EPYC).", "r²SCAN+rVV10+SOC single point with band energies (26 atoms, 20 k-points, bands at 11 k-points): 75 s on 16 vCPUs (AMD EPYC).", "Together these used 57 vCPU-minutes."]}}